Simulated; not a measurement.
{"formula": "La4IrAsS2", "space_group": "P2/m", "property": "plasma frequency and Fermi velocity", "method": {"name": "r²SCAN+rVV10", "program": "The DFT code and BoltzTraP2 26.3.1", "known_error": "In our tests on 28 metals, its plasma frequencies missed the measured ones by 13% in the median and were mostly too high, most of all in the magnets Fe and FeSn, at 1.7 and 2.6 times the measured."}, "notes": ["BoltzTraP2 interpolated the bands from 1921 irreducible k-points. The sums over the Fermi surface are at 300 K, without spin–orbit coupling. The plasma frequency is Drude's, unscreened. All electrons are taken to have one mean free path λ, which isn't calculated. Correlations that make electrons heavier are left out."], "values": {"plasma_frequency_eV": 2.36, "rms_fermi_velocity_1e5_m_per_s": 2.8, "resistivity_times_mean_free_path_1e-16_ohm_m2": 26.6, "lowest_plasma_frequency_eV": 1.94, "highest_plasma_frequency_eV": 2.77, "resistivity_times_mean_free_path_along_best_axis_1e-16_ohm_m2": 19.8, "resistivity_times_mean_free_path_along_worst_axis_1e-16_ohm_m2": 36.0}, "structure": {"cell": {"a": 7.329, "b": 4.205, "c": 7.368, "beta": 108.13}, "sites": [["La", "2m", 0.2385, 0, 0.7644], ["La", "2n", 0.2463, 0.5, 0.2442], ["Ir", "1a", 0, 0, 0], ["As", "1f", 0, 0.5, 0.5], ["S", "1e", 0.5, 0.5, 0], ["S", "1g", 0.5, 0, 0.5]], "relaxed_in": "r²SCAN+rVV10", "starting_structure": "a calculated one from the Alexandria database"}, "ground_state": {"method": "r²SCAN+rVV10", "program": "dft", "energy_above_hull_meV_per_atom": 64, "magnetic_order": "none"}, "notes_on_the_results": {"notes": ["The plasma frequency is 2.77 eV along b, 2.29 at 7° from [101] and 1.94 at 6° from [10−1], with a root mean square of 2.36. On their own k-mesh, these sums have 0.73 states per eV and atom at the Fermi level.", "The resistivity times λ is 19.8 × 10⁻¹⁶ Ω m² along b, 29.1 at 12° from the normal to the bc plane and 36.0 at 12° from c, with a harmonic mean of 26.6."]}, "run_times": {"this_property": ["r²SCAN+rVV10 single point with band energies, 7 runs (8 atoms, 240 k-points): from 11 s (bands at 275 k-points) to 45 s (bands at 1,921 k-points) on 16 vCPUs (AMD EPYC), summing to 2.4 min.", "BoltzTraP2, band interpolation and Boltzmann transport, 4 runs (8 atoms, 3 bands): from 4 s (708 irreducible k-points) to 18 s (1,921 irreducible k-points) on 4 vCPUs (AMD EPYC), summing to 33 s.", "Together these used 41 vCPU-minutes."]}}